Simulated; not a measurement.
{"formula": "Cs3LaAc2O6", "space_group": "C2/m", "property": "effective masses", "method": {"name": "r²SCAN without spin–orbit coupling or phonons, as the bare bands' conductivity masses, averaged over each edge's carriers at 300 K", "program": "The DFT code and BoltzTraP2 26.3.1", "known_error": "In our tests against HSE06 with spin–orbit coupling, r²SCAN's mean masses were 8% off for the electrons of 12 semiconductors and 13% off for the holes of nine, which were mostly too light."}, "notes": ["A carrier's mass is the harmonic mean over directions.", "The distance to the next band is the least at one k-point, among the states within 0.1 eV of the edge.", "Spin–orbit coupling on its heavy atoms can change the masses markedly.", "Coordinates of k are in the reciprocal axes of the conventional cell.", "The remaining notes are on the crystal's structure and ground state.", "The gap in r²SCAN is typically 20 to 30% too narrow, by our tests.", "With spin–orbit coupling a gap in r²SCAN is usually too narrow, so it needn't be nearer the real one than the gap without."], "values": {"electron_mass_mₑ": 0.56, "electron_masses_by_direction_mₑ": {"along b": 0.5, "at 2° from a": 0.51, "at 2° from the normal to the ab plane": 0.7}, "electron_density_of_states_mass_mₑ": 1.2, "effective_density_of_conduction_states_at_300_K_per_cm3": 3.4e+19, "conduction_bottom_at": "zone-boundary point k = (0, 1, 0)", "distance_to_the_next_conduction_band_eV": 0.78, "hole_mass_mₑ": 1.2, "hole_masses_by_direction_mₑ": {"at 9° from a": 1.1, "along b": 1.1, "at 9° from the normal to the ab plane": 1.5}, "hole_density_of_states_mass_mₑ": 3.9, "effective_density_of_valence_states_at_300_K_per_cm3": 1.9e+20, "valence_top_at": "zone-boundary point k = (0, 1, 0)", "distance_to_the_next_valence_band_eV": 0.05}, "structure": {"cell": {"a": 6.681, "b": 11.571, "c": 7.281, "beta": 107.8}, "sites": [["Cs", "2a", 0, 0, 0], ["Cs", "4g", 0, 0.3347, 0], ["La", "2d", 0, 0.5, 0.5], ["Ac", "4h", 0, 0.1667, 0.5], ["O", "4i", 0.2324, 0, 0.6739], ["O", "8j", 0.2206, 0.3372, 0.6736]], "relaxed_in": "r²SCAN", "starting_structure": "a calculated one from the Alexandria database"}, "ground_state": {"method": "r²SCAN", "program": "dft", "energy_above_hull_meV_per_atom": 6, "magnetic_order": "none"}, "run_times": {"this_property": ["r²SCAN single point with band energies, 6 runs (12 atoms, 32 k-points): from 10 s (bands at 63 k-points) to 45 s (bands at 320 k-points) on 16 vCPUs, summing to 2.0 min.", "BoltzTraP2, band interpolation and Boltzmann transport (12 atoms, 8 bands, 709 irreducible k-points): 36 s on 4 vCPUs (AMD EPYC).", "Together these used 34 vCPU-minutes."]}}